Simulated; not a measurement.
{"formula": "Ca3In", "space_group": "P6_3/mmc", "property": "electric field gradients and quadrupole couplings", "method": {"name": "r²SCAN", "program": "dft", "known_error": "In our tests on 74 crystals, 83 quadrupole couplings of various elements lay typically 10% from the measured ones, and within 25% four times in five, though small ones can be far off."}, "notes": ["The gradients are for atoms at rest. Vzz is the tensor's principal value of largest size. A coupling is the size of eQVzz/h, for the isotope's tabulated quadrupole moment Q (Stone, IAEA, INDC(NDS)-0833, 2021).", "Spin–orbit coupling is left out, which can move the gradients at and beside In. In our tests it moved some heavy elements' by next to nothing, and Bi's in Bi₂Se₃ by over half."], "caution": "Some of these results are doubtful; see the notes after them.", "values": {"sites": {"Ca": {"Vzz_1e21_V_per_m2": -0.47, "asymmetry": 0.27, "isotope": "43Ca", "quadrupole_coupling_size_MHz": 0.464, "highest_NQR_line_MHz": 0.099}, "In": {"Vzz_1e21_V_per_m2": -4.85, "asymmetry": 0.0, "Vzz_axis": "along c", "isotope": "115In", "quadrupole_coupling_size_MHz": 90.6, "highest_NQR_line_MHz": 15.1}}}, "structure": {"cell": {"a": 7.362, "c": 5.606}, "sites": [["Ca", "6h", 0.824, 0.648, 0.25], ["In", "2c", "1/3", "2/3", 0.25]], "relaxed_in": "r²SCAN", "starting_structure": "a calculated one from the Alexandria database"}, "ground_state": {"method": "r²SCAN", "program": "dft", "energy_above_hull_meV_per_atom": 64, "magnetic_order": "none"}, "notes_on_the_results": {"notes": ["By Löwdin's projections, In's p orbital along the axis of Vzz holds 1.06 electrons, and the two across it 1.01 each on average. These counts move charge from anions to cations, so they compare only between sites with like neighbours, and to about 0.03 electron. In our tests an imbalance of under 0.2 electron followed the gradient poorly.", "At Ca, a coarser mesh of k-points may change the gradient by up to a quarter, or by 0.04 × 10²¹ V/m² where it is small.", "The remaining notes are on the crystal's structure and ground state.", "Another structure of this formula, one from Alexandria in space group P6_3/mmc too but with its atoms arranged differently, lies 34 meV per atom below the crystal."]}, "run_times": {"this_property": ["r²SCAN single point with electric field gradients (8 atoms, 1,815 k-points): 8 s on 16 vCPUs (Intel Xeon).", "r²SCAN single point with electric field gradients (8 atoms, 972 k-points): 21 s on 4 vCPUs (Intel Xeon).", "r²SCAN single point (8 atoms, 441 k-points): 21 s on 4 vCPUs (Intel Xeon).", "Together these used 4.9 vCPU-minutes."]}}